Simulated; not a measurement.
{"formula": "CsPbI3", "space_group": "Pnma", "property": "refractive index and optical absorption", "method": {"name": "r²SCAN with spin–orbit coupling, by independent particles, with the shift that would give HSE06's gap without the coupling, and without excitons, local fields or phonons", "program": "dft", "known_error": "In our tests it missed 15 measured gaps of compounds of Tl, Pb or Bi by 0.4 eV on average, mostly too low, and eight refractive indices were 4% too high."}, "notes": ["Each transition is smeared by 0.1 eV, which limits how well an onset is placed.", "If this is a halide perovskite, its gap with the coupling is far too narrow: in our tests by 0.5 eV with germanium, and in static cubic cells by 1.1 to 2.1 with tin and 1.5 with lead.", "The remaining notes are on the crystal's structure and ground state.", "A real form can lie above another if it is made at high pressure or temperature. DFT can also misrank two forms, as r²SCAN puts rutile above anatase, and hcp Co above bcc.", "Without spin–orbit coupling, the gap in r²SCAN+rVV10 of a halide of Tl or Pb is typically about 10% too narrow.", "With spin–orbit coupling a gap in r²SCAN+rVV10 is usually too narrow, so it needn't be nearer the real one than the gap without."], "caution": "Some of these results are doubtful; see the notes after them.", "values": {"refractive_index_at_long_wavelengths": 2.38, "electronic_permittivity": 5.65, "refractive_index_at_589_nm": 2.91, "refractive_index_at_589_nm_by_polarisation": {"along a": 2.9, "along b": 2.99, "along c": 2.83}, "birefringence_at_long_wavelengths": 0.093, "birefringence_at_589_nm": 0.159, "abbe_number": null, "onset_of_direct_absorption_at_1_per_μm_eV": 1.43, "onset_above_band_gap_eV": 0.2, "onset_of_direct_absorption_at_10_per_μm_eV": 2.16, "direct_absorption_at_589_nm_per_μm": 7.1, "efficiency_of_an_ideal_solar_cell_0.5_μm_thick_by_direct_absorption_percent": 27.9}, "measured": ["Measured on CsPbI3 (phase not stated): refractive index 2.46 (at 435 nm)."], "structure": {"cell": {"a": 9.057, "b": 12.462, "c": 8.275}, "sites": [["Cs", "4c", 0.09, 0.25, 0.4608], ["Pb", "4a", 0, 0, 0], ["I", "4c", 0.4975, 0.25, 0.5826], ["I", "8d", 0.1898, 0.5392, 0.6788]], "relaxed_in": "r²SCAN+rVV10", "starting_structure": "a measured one from the Crystallography Open Database"}, "ground_state": {"method": "r²SCAN+rVV10", "program": "dft", "energy_above_hull_meV_per_atom": 26, "magnetic_order": "none"}, "notes_on_the_results": {"notes": ["Every transition is moved up by 0.23 eV, which without the coupling would make the least direct gap 2.31 eV, as in HSE06. The coupling narrows r²SCAN's least direct gap by 1.08 eV, to 1.00 eV, which the shift makes 1.23 eV. It narrows r²SCAN's band gap by 1.08 eV, and the same change turns the 2.31 eV in HSE06 into 1.23 eV.", "The polarisations' onsets lie close together: their spread, from where one reaches 1 per μm to where all do, is 0.02 eV.", "Up to 8 eV, the mean ε₂, smoothed by 0.1 eV, has peaks of 5.6 at 3.5 eV and 4.6 at 7.1 eV.", "Light of 589 nm lies above the direct gap, so the index there is the real part of a complex one, which we haven't tested and which can change fast with the wavelength. The mean index rises by 0.0682 from 656 to 486 nm, for an Abbe number of 28.0, which doesn't count, since the crystal absorbs at or near those wavelengths.", "Sunlight (AM1.5G) offers 38.5 mA/cm² above the band gap of 1.23 eV, of which a film 500 nm thick on a mirror, with no reflection at its front, absorbs 32.6. With only the radiative loss of a perfect absorber with that gap, a film's efficiency would be 27.9%.", "Without the coupling, by the same functional and shift, absorption would reach 1 per μm at 2.40 eV, which is 0.09 eV above its band gap of 2.31 eV; the spread between polarisations would be 0.19 eV; the index at 589 nm would be 2.50; a film's efficiency would be 14.3%.", "The remaining notes are on the crystal's structure and ground state.", "The crystal lies 26 meV per atom above another structure of this formula, a measured one (COD 4127358) in space group Pnma too but with its atoms arranged differently.", "The ground state's band edges weren't searched for again with spin–orbit coupling, so its gap with that may be too wide."]}, "run_times": {"this_property": ["r²SCAN single point (20 atoms, 18 k-points): 33 s on 4 vCPUs (Intel Xeon).", "r²SCAN single point (20 atoms, 54 k-points): 19 s on 16 vCPUs (AMD EPYC).", "r²SCAN single point with band energies (20 atoms, 18 k-points, bands at 47 k-points): 37 s on 16 vCPUs (AMD EPYC).", "r²SCAN single point with band energies (20 atoms, 18 k-points, bands at 4 k-points): 46 s on 4 vCPUs (Intel Xeon).", "HSE06 single point with band energies (20 atoms, 8 k-points, bands at 1 k-point): 32 s on 32 vCPUs (AMD EPYC).", "r²SCAN+SOC single point with band energies (20 atoms, 18 k-points, with a search for the band edges over many further k-points): 45 s on 16 vCPUs (AMD EPYC).", "r²SCAN+SOC single point with independent-particle optics (20 atoms, 36 k-points, 288-point k-mesh for the optics, 600 bands): 17 min on 16 vCPUs (AMD EPYC).", "r²SCAN single point with independent-particle optics (20 atoms, 36 k-points, 288-point k-mesh for the optics, 300 bands): 3.0 min on 16 vCPUs (AMD EPYC).", "r²SCAN single point with independent-particle optics (20 atoms, 24 k-points, 300 bands, k·p interpolation between the k-points): 3.9 min on 4 vCPUs (Intel Xeon).", "Together these used 6.5 vCPU-hours."]}}